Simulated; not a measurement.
{"formula": "SrLaMnRuO6", "space_group": "Pc", "property": "Bader charges", "method": {"name": "r²SCAN+U (U = 1.7 eV on Mn), with Bader's analysis of the density", "program": "our DFT code", "known_error": "In our tests on over 100 crystals, our DFT code's and VASP's mean charges of an element differed by 0.01 e in the median, and by about 0.3 e at most, in perchlorates, where our DFT code's match a calculation with all the electrons."}, "notes": ["A Bader charge is not an oxidation state: in a salt it's usually smaller, and in an alloy it also counts how the atoms share the space.", "Our own script averages the atoms' charges, and gives any maximum of the density on a bond between two like atoms of a non-metal or metalloid to those atoms.", "The remaining notes are on the crystal's structure and ground state.", "r²SCAN+U can choose the wrong magnetic order, or give one to a crystal that really has none."], "caution": "The crystal's structure or ground state is in some doubt; see the notes after the results.", "values": {"mean_charges_e": {"Sr": 1.62, "La": 2.16, "Mn": 1.62, "Ru": 2.03, "O": -1.24}, "mean_basin_volumes_Å3": {"Sr": 15.6, "La": 17.7, "Mn": 8.8, "Ru": 9.8, "O": 12.4}}, "structure": {"cell": {"a": 5.606, "b": 5.678, "c": 9.703, "beta": 125.18}, "sites": [["Sr", "2a", 0, 0.2169, 0], ["La", "2a", 0.4856, 0.2944, 0.5011], ["Mn", "2a", 0.7441, 0.2431, 0.2506], ["Ru", "2a", 0.2433, 0.2474, 0.7494], ["O", "2a", 0.0055, 0.4575, 0.7849], ["O", "2a", 0.0916, 0.0359, 0.2912], ["O", "2a", 0.4114, 0.479, 0.2087], ["O", "2a", 0.4838, 0.0504, 0.7069], ["O", "2a", 0.5508, 0.2733, 0.99], ["O", "2a", 0.9175, 0.2344, 0.5079]], "relaxed_in": "r²SCAN+U (U = 1.7 eV on Mn)", "starting_structure": "a calculated one from the Materials Project"}, "ground_state": {"method": "r²SCAN+U", "program": "our DFT code", "energy_above_hull_meV_per_atom": 0, "magnetic_order": "ferrimagnetic"}, "notes_on_the_results": {"notes": ["The remaining notes are on the crystal's structure and ground state.", "The crystal has moments on Ru, which has no U, and in our tests on such compounds the gap in r²SCAN+U was typically a third of HSE06's.", "The ground state leaves out spin–orbit coupling, which is strong on Ru, and can change or remove the moments, and with them the order and any gap."]}, "run_times": {"this_property": ["Our DFT code, r²SCAN+U single point with Bader charges (20 atoms, 160 k-points, spin-polarised): 72 s on 16 vCPUs (AMD EPYC)."]}}